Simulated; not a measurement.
{"property": "formation energy and charge levels of a defect in a 2D semiconductor or insulator", "host": "monolayer SnSe₂ (1T)", "formula": "SnSe2", "defect": "Ge on a site of Se", "symbol": "Ge_Se", "series": ["Atoms on a site of Se, in monolayer SnSe₂, with what is put in changing", "Monolayers with Ge on the site of an anion, with the host changing"], "method": "Plane-wave PAW DFT in our DFT code, on a free-standing monolayer that repeats only in its plane, with no symmetry and no vibrations. r²SCAN+rVV10 made 80 rough relaxations in a cell of 36 sites at one k-point, from different sites, remade bonds, random moves and net spins, and from the lowest neutral shapes among 120 relaxations in a learned potential. The search had no starts from the learned potential PET-MAD. In 3,051 other cases its starts gave a neutral form over 0.1 eV (4% of a typical gap) below the other first starts' in 1.0%, and such a form of another defect in 2.4%. That test covered only neutral states. r²SCAN+rVV10 relaxed the lowest few at each charge in the main cell of 108 sites at Γ, and HSE06, which has no dispersion here, relaxed the lowest few of those, and each charge's shape at the next. r²SCAN+rVV10 also tried HSE06's lowest. rev-vdW-DF2 relaxed only r²SCAN+rVV10's lowest, or failing that HSE06's. Each of these three functionals has its own lattice, which is held. Forces were brought under 0.025 eV/Å. The charges from −2 to +2 were tried. The screened hybrid is a single point on HSE06's structure. It is r²SCAN with a share of exact exchange that follows the sheet's calculated screening, from 10% at short range to 100% at long range. Spin–orbit coupling is only in the values that name it, which are single points with any moment along the normal. Each listed charge's lowest state in the main cell was tested by our DFT code's search for lower electronic states. A charged cell is corrected to a lone defect by our own form of the dielectric-slab correction (after Komsa and others, Phys. Rev. X 4, 031044), with r²SCAN+rVV10's static polarisabilities and the far atoms' potentials.", "lab_check_and_known_error": "This kind missed its lab check for levels, sites and ionisation energies, and passed it for the type of doping. The levels were measured by tunnelling in Mo and W dichalcogenides on substrates, while these sheets are free, and are themselves uncertain by 0.1 to 0.35 eV. With spin–orbit shifts added, HSE06's one-electron levels missed 21 measured depths by 0.30 eV on average (14% of the gap, against a mark of 10%), mostly by being shallower, and ordered 87% of clearly different pairs rightly. Its charge transition levels missed 12 by 0.29 eV (15%), the screened hybrid's by 0.27 (14%), and both ordered only 55% rightly. HSE06 had the measured type of doping in 24 of 26 cases, and the site, shape or spin in 10 of 14, some of them measured on thicker crystals, and two hosts' ionisation energies missed by 3% on average. Before doubtful measurements were set aside those were 25 of 29, 10 of 15 and, for three hosts, 6%. No formation energy was checked against a measurement. In r²SCAN+rVV10, and mostly in Mo and W dichalcogenides, a cell about twice as large moved formation energies and levels by 0.02 eV on average (under 1% of the mean energy or gap), though a shallow carrier's can move by 0.2. In that functional VASP repeated 49 formation energies to 0.02 eV on average (0.7% of their mean size), and 99 levels to under 0.01 eV (0.3% of the gap). In 59 cases from across this kind, a search with three times the starts found an HSE06 state that was over 0.1 eV lower (4% of a typical gap) at 10 of 195 charges, by up to 0.85 eV, though at none in a Mo or W dichalcogenide.", "definitions": "A defect counts as named while its guests stay near their sites and no other atom leaves its own by most of a bond. Other defects of the same atoms, such as swaps, weren't searched in full. Charge transition levels are thermodynamic, between the lowest shapes and spins found at each charge, and include the weakly screened energy of charging a sheet in vacuum. Of the band gaps, only the screened hybrid's and G₀W₀'s have that energy too, so a level just beyond another method's edge (a negative depth) can be inside a free sheet's gap. The screened hybrid's depths can be a few tenths of an eV too large, as its gap is mostly wider than G₀W₀'s and lacks spin–orbit coupling. A substrate or a dielectric would narrow the gap, and make donors and acceptors shallower. A carrier spreads over the cell if its mean weight on the outer half of the atoms is over 60% of that on all. A charge that is only such a carrier isn't counted, and a method that doesn't hold a charge has no value for its levels. A defect that is positive at mid-gap acts as a donor, and one that is negative as an acceptor, while a neutral one may still be a deep trap. There two charges are given where a level lies within 0.1 eV, and a neutral defect's spread carrier counts as given up. The screening length is 2π times the in-plane polarisability. One-electron levels are Kohn–Sham eigenvalues above that method's valence band, aligned by the far atoms with no charge correction. They're among the ten bands on either side of the last filled one, less those that spread over the cell. Without spin or spin–orbit coupling each holds two electrons. HSE06's solid reservoirs have r²SCAN+rVV10's cells, which are scaled to its own minimum unless they hold layers, chains or molecules. In a limit that is rich in one of the host's elements, the monolayer sets the other's, and no further compound is considered. A method in which the monolayer is unstable against its elements has no such limits. Heights count from the bent sheet, and nearest atoms are in Å from the defect's middle, with z along the normal. Moments are Hirshfeld's. A small v is a vacancy.", "notes": ["In HSE06 and r²SCAN+rVV10 neutral Ge_Se is metastable, since the same atoms are lower as another defect, which is described at the end. No barrier between them was calculated, and no other neutral value is of that form.", "Ge_Se(+2) is counted, in r²SCAN+rVV10 and the runs that start from it, with another shape. There: One Sn lies 1.01 Å along the normal and 0.68 Å sideways from a site of Sn, with 3 Se at 2.52 (×2) and 2.61 Å and 1 Ge at 2.55 Å. From it, that site's other neighbours are 2 Se at 3.63 Å. One Ge lies 1.35 Å inwards and 0.54 Å sideways from a site of Se, with 2 Se at 2.51 Å and 3 Sn at 2.55 and 2.89 (×2) Å. Those two sites are 2.71 Å apart. The sheet bends by 0.5 Å across the cell.", "Ge_Se(+1) is counted, in r²SCAN+rVV10 and the runs that start from it, with another shape. There: One Sn lies 1.01 Å along the normal and 0.69 Å sideways from a site of Sn, with 3 Se at 2.52 (×2) and 2.61 Å and 1 Ge at 2.55 Å. From it, that site's other neighbours are 2 Se at 3.63 Å. One Ge lies 1.37 Å inwards and 0.55 Å sideways from a site of Se, with 2 Se at 2.50 Å and 3 Sn at 2.55 and 2.88 (×2) Å. Those two sites are 2.71 Å apart. The sheet bends by 0.5 Å across the cell."], "host_values": {"lattice_constants_Å": {"HSE06": [3.823], "r²SCAN+rVV10": [3.815], "rev-vdW-DF2": [3.848]}, "bonds_in_HSE06_Å": {"Sn–Se": [2.7]}, "band_gap_eV": {"HSE06": 1.52, "screened hybrid": 2.36, "r²SCAN+rVV10": 1.1, "rev-vdW-DF2": 0.71, "r²SCAN+rVV10 with spin–orbit coupling": 1.08, "G₀W₀ from r²SCAN, on HSE06's structure": 2.19}, "valence_band_from_the_vacuum_eV": {"HSE06": -6.58, "screened hybrid": -7.05, "r²SCAN+rVV10": -6.34, "rev-vdW-DF2": -6.17, "r²SCAN+rVV10 with spin–orbit coupling": -6.29}, "static_screening_length_in_r²SCAN+rVV10_Å": 57.8, "carriers_trapped_by_the_perfect_sheet": {"about": "In the same cells and methods, the sheet with no defect was searched for a pair of holes or of electrons that traps itself, from joined atoms and broken bonds, and in HSE06 for a single carrier, from a few distortions. A positive depth means that they are lower trapped than in the band, and a negative one that the state is metastable. No barrier to trapping was calculated, and none of this was checked against a measurement.", "states": [{"carriers": "two holes", "structure_in_HSE06": "Of the host's atoms, these have drawn together: Se–Se from 3.82 to 2.39 Å. Of the host's atoms, these have drawn apart: Se–Sn from 2.70 to 3.85 Å (×2). The sheet bends by 0.2 Å across the cell.", "transition": "(+2/0)", "above_the_valence_band_eV": {"HSE06": -0.08, "screened hybrid": 0.24, "r²SCAN+rVV10": -0.44}}]}, "formation_energy_eV_per_formula_unit": {"HSE06": -1.22, "r²SCAN+rVV10": -1.11, "rev-vdW-DF2": -0.81}}, "formation_energy_when_neutral_eV": {"caution": "Some of these results are doubtful; see the notes after them.", "from diamond-structure Ge and solid Se (P3_121)": {"HSE06": 2.08, "r²SCAN+rVV10": 2.48, "rev-vdW-DF2": 1.47}, "on the two limits": "They are lower bounds, since a guest's own compounds with the host's elements may form first, which can raise them by several eV.", "Sn-rich, with Ge from diamond-structure Ge": {"HSE06": 1.47, "r²SCAN+rVV10": 1.93, "rev-vdW-DF2": 1.07}, "Se-rich, with Ge from diamond-structure Ge": {"HSE06": 2.08, "r²SCAN+rVV10": 2.48, "rev-vdW-DF2": 1.47}, "notes_on_the_results": {"caution": ["At the charge 0 the same atoms were 0.6 eV lower as another defect, in HSE06, which isn't counted."]}}, "charge_with_the_Fermi_level_at_mid_gap": {"HSE06": "+1 or 0", "screened hybrid": "+1 or 0", "r²SCAN+rVV10": "+1", "rev-vdW-DF2": "0"}, "charges_stable_within_the_gap": {"HSE06": [2, 1, 0], "screened hybrid": [2, 1, 0, -1]}, "charge_transition_levels": [{"transition": "(+2/+1)", "caution": "Some of these results are doubtful; see the notes after them.", "from_the_vacuum_eV": {"HSE06": -6.09, "screened hybrid": -6.2, "r²SCAN+rVV10": -6.15, "rev-vdW-DF2": -6.36, "r²SCAN+rVV10 with spin–orbit coupling": -6.14}, "above_the_valence_band_eV": {"HSE06": 0.49, "screened hybrid": 0.84, "r²SCAN+rVV10": 0.19, "rev-vdW-DF2": -0.18, "r²SCAN+rVV10 with spin–orbit coupling": 0.16}, "below_the_conduction_band_eV": {"HSE06": 1.03, "screened hybrid": 1.52, "r²SCAN+rVV10": 0.92, "rev-vdW-DF2": 0.89, "r²SCAN+rVV10 with spin–orbit coupling": 0.92}, "notes_on_the_results": {"caution": ["The defect overlaps its images, so this value depends on the cell's size. In r²SCAN+rVV10 it moves by +0.17 eV from Γ to the zone's boundary. In r²SCAN+rVV10, rev-vdW-DF2 and r²SCAN+rVV10 with spin–orbit coupling a carrier spreads over the cell, unlike in HSE06. At the charge +2, r²SCAN+rVV10 has another shape or spin than HSE06, and rev-vdW-DF2 starts from that. At the charge +1, r²SCAN+rVV10 has another shape or spin than HSE06, and rev-vdW-DF2 starts from that. At the charge +1 the same atoms were 1.1 eV lower as another defect, in r²SCAN+rVV10's rough search, which isn't counted."]}}, {"transition": "(+1/0)", "caution": "Some of these results are doubtful; see the notes after them.", "from_the_vacuum_eV": {"HSE06": -5.8, "screened hybrid": -5.82, "r²SCAN+rVV10": -5.68, "rev-vdW-DF2": -5.92, "r²SCAN+rVV10 with spin–orbit coupling": -5.67}, "above_the_valence_band_eV": {"HSE06": 0.78, "screened hybrid": 1.22, "r²SCAN+rVV10": 0.66, "rev-vdW-DF2": 0.25, "r²SCAN+rVV10 with spin–orbit coupling": 0.62}, "below_the_conduction_band_eV": {"HSE06": 0.75, "screened hybrid": 1.14, "r²SCAN+rVV10": 0.45, "rev-vdW-DF2": 0.46, "r²SCAN+rVV10 with spin–orbit coupling": 0.45}, "notes_on_the_results": {"caution": ["The defect overlaps its images, so this value depends on the cell's size. In r²SCAN+rVV10 it moves by -0.13 eV from Γ to the zone's boundary. In r²SCAN+rVV10, rev-vdW-DF2 and r²SCAN+rVV10 with spin–orbit coupling a carrier spreads over the cell, unlike in HSE06. At the charge +1, r²SCAN+rVV10 has another shape or spin than HSE06, and rev-vdW-DF2 starts from that. At the charge +1 the same atoms were 1.1 eV lower as another defect, in r²SCAN+rVV10's rough search, which isn't counted. At the charge 0 the same atoms were 0.6 eV lower as another defect, in HSE06, which isn't counted."]}}, {"transition": "(0/-1)", "caution": "Some of these results are doubtful; see the notes after them.", "from_the_vacuum_eV": {"HSE06": -4.62, "screened hybrid": -4.92, "r²SCAN+rVV10": -5.01, "rev-vdW-DF2": -4.55, "r²SCAN+rVV10 with spin–orbit coupling": -5.01}, "above_the_valence_band_eV": {"HSE06": 1.96, "screened hybrid": 2.12, "r²SCAN+rVV10": 1.33, "rev-vdW-DF2": 1.62, "r²SCAN+rVV10 with spin–orbit coupling": 1.28}, "below_the_conduction_band_eV": {"HSE06": -0.44, "screened hybrid": 0.24, "r²SCAN+rVV10": -0.22, "rev-vdW-DF2": -0.91, "r²SCAN+rVV10 with spin–orbit coupling": -0.21}, "notes_on_the_results": {"caution": ["At the charge -1 the carrier is lower when spread over the cell in HSE06, where a higher state that holds it is counted. At the charge 0 the same atoms were 0.6 eV lower as another defect, in HSE06, which isn't counted. In HSE06 the charge -1 is never the lowest (negative U)."]}}, {"transition": "(-1/-2)", "caution": "Some of these results are doubtful; see the notes after them.", "from_the_vacuum_eV": {"HSE06": -4.68, "screened hybrid": -4.67, "r²SCAN+rVV10": -4.67, "rev-vdW-DF2": -4.92, "r²SCAN+rVV10 with spin–orbit coupling": -4.66}, "above_the_valence_band_eV": {"HSE06": 1.89, "screened hybrid": 2.38, "r²SCAN+rVV10": 1.67, "rev-vdW-DF2": 1.26, "r²SCAN+rVV10 with spin–orbit coupling": 1.64}, "below_the_conduction_band_eV": {"HSE06": -0.37, "screened hybrid": -0.01, "r²SCAN+rVV10": -0.56, "rev-vdW-DF2": -0.54, "r²SCAN+rVV10 with spin–orbit coupling": -0.56}, "notes_on_the_results": {"caution": ["At the charge -1 the carrier is lower when spread over the cell in HSE06, where a higher state that holds it is counted. In HSE06 the charge -1 is never the lowest (negative U)."]}}, {"transition": "(0/-2)", "caution": "Some of these results are doubtful; see the notes after them.", "from_the_vacuum_eV": {"HSE06": -4.65, "screened hybrid": -4.8, "r²SCAN+rVV10": -4.84, "rev-vdW-DF2": -4.74, "r²SCAN+rVV10 with spin–orbit coupling": -4.83}, "above_the_valence_band_eV": {"HSE06": 1.93, "screened hybrid": 2.25, "r²SCAN+rVV10": 1.5, "rev-vdW-DF2": 1.44, "r²SCAN+rVV10 with spin–orbit coupling": 1.46}, "below_the_conduction_band_eV": {"HSE06": -0.41, "screened hybrid": 0.11, "r²SCAN+rVV10": -0.39, "rev-vdW-DF2": -0.72, "r²SCAN+rVV10 with spin–orbit coupling": -0.38}, "notes_on_the_results": {"caution": ["At the charge 0 the same atoms were 0.6 eV lower as another defect, in HSE06, which isn't counted."]}}], "agreement_of_the_methods": "HSE06, r²SCAN+rVV10 and rev-vdW-DF2 agree on the sign of the formation energy from the elements, and span 1.01 eV, or 41% of the largest. HSE06, screened hybrid, r²SCAN+rVV10 and rev-vdW-DF2 disagree on its charge at mid-gap, though a level lies close to there. From the vacuum, the 4 functionals' (+2/+1) levels span 0.27 eV, or 18% of HSE06's gap. From the vacuum, the 4 functionals' (+1/0) levels span 0.24 eV, or 16% of HSE06's gap. From the vacuum, the 4 functionals' (0/-1) levels span 0.46 eV, or 30% of HSE06's gap. From the vacuum, the 4 functionals' (-1/-2) levels span 0.25 eV, or 16% of HSE06's gap. From the vacuum, the 4 functionals' (0/-2) levels span 0.19 eV, or 12% of HSE06's gap.", "states": [{"charge": 2, "method": "HSE06", "net_spin_μB": 0, "structure": "One Ge lies 0.01 Å beyond the sheet's outer plane of atoms, with 2 Se at 2.49 and 2.62 Å and 1 Sn at 2.69 Å. A site of Se is empty, and around it Sn–Sn is 3.99, 4.24 and 4.74 Å, against 3.82 Å in the perfect sheet. Of the host's atoms, these have drawn apart: Se–Sn from 2.70 to 3.38 Å and Se–Sn from 2.70 to 3.72 Å. The sheet bends by 0.5 Å across the cell.", "Bader_charges_e": ["Ge +0.62"], "one_electron_levels_in_the_gap_eV": {"HSE06": ["0.18: filled, 72% on Se, 20% on Sn, 7% on Ge"], "r²SCAN+rVV10 with spin–orbit coupling": []}, "charge_correction_eV": 2.25, "nearest_atoms": ["Ge 0.71 -0.46 1.67", "Se 1.55 -2.77 2.10", "Se 1.24 -0.57 -0.89", "Sn -1.24 -1.85 0.43", "Se 3.43 0.54 1.80", "Sn -2.92 1.66 -0.49", "Sn 3.50 -1.74 0.50", "Sn 1.29 1.94 -0.90", "Se 1.17 3.47 1.15", "Se -2.56 3.59 1.23", "Se -4.53 0.53 1.38", "Se -2.64 -0.71 -1.52", "Se -3.08 -2.98 1.85"], "next_states_found": [{"higher_by_eV": {"HSE06": 0.03}, "net_spin_μB": 0, "structure": "One Sn lies 1.01 Å along the normal and 0.68 Å sideways from a site of Sn, with 3 Se at 2.52 (×2) and 2.60 Å and 1 Ge at 2.55 Å. From it, that site's other neighbours are 2 Se at 3.62 Å. One Ge lies 1.28 Å inwards and 0.52 Å sideways from a site of Se, with 2 Se at 2.51 Å and 3 Sn at 2.55 and 2.94 (×2) Å. Those two sites are 2.71 Å apart. The sheet bends by 0.5 Å across the cell."}]}, {"charge": 1, "method": "HSE06", "net_spin_μB": 1, "structure": "One Ge lies 1.42 Å from the sheet's middle plane, in a hollow, with 2 Se at 2.49 and 2.60 Å and 1 Sn at 2.67 Å. A site of Se is empty, and around it Sn–Sn is 3.75, 4.13 and 4.77 Å, against 3.82 Å in the perfect sheet. Of the host's atoms, these have drawn apart: Se–Sn from 2.70 to 3.45 Å and Se–Sn from 2.70 to 3.71 Å. The sheet bends by 0.4 Å across the cell.", "largest_moments_μB": ["Sn 0.26", "Se 0.20", "Se 0.16", "Se 0.12", "Se 0.09"], "Bader_charges_e": ["Ge +0.58"], "one_electron_levels_in_the_gap_eV": {"HSE06": ["0.16: up, filled, 69% on Se, 23% on Sn, 8% on Ge", "0.72: up, filled, 69% on Se, 29% on Sn", "0.21: down, filled, 70% on Se, 22% on Sn, 9% on Ge"], "r²SCAN+rVV10 with spin–orbit coupling": []}, "charge_correction_eV": 0.58, "nearest_atoms": ["Ge 0.63 -0.48 1.41", "Se 1.54 -2.73 1.93", "Se 1.33 -0.51 -1.10", "Sn -1.21 -1.86 0.05", "Sn -2.68 1.58 -0.29", "Se 3.44 0.55 1.68", "Sn 3.53 -1.71 0.38", "Sn 1.37 2.01 -1.02", "Se 1.25 3.46 1.09", "Se -2.50 3.81 1.32", "Se -4.50 0.45 1.45", "Se -2.91 -2.96 1.70", "Se -2.77 -0.81 -1.73"], "next_states_found": [{"higher_by_eV": {"HSE06": 0.11}, "net_spin_μB": 1, "structure": "One Sn lies 1.01 Å along the normal and 0.70 Å sideways from a site of Sn, with 3 Se at 2.52 (×2) and 2.60 Å and 1 Ge at 2.55 Å. From it, that site's other neighbours are 2 Se at 3.62 Å. One Ge lies 1.29 Å inwards and 0.53 Å sideways from a site of Se, with 2 Se at 2.50 Å and 3 Sn at 2.55 and 2.93 (×2) Å. Those two sites are 2.71 Å apart. The sheet bends by 0.5 Å across the cell."}, {"higher_by_eV": {"HSE06": 0.13}, "net_spin_μB": 1, "structure": "One Ge lies 0.01 Å beyond the sheet's outer plane of atoms, with 3 Se at 2.49, 2.61 and 2.87 Å and 1 Sn at 2.71 Å. A site of Se is empty, and around it Sn–Sn is 3.97, 4.23 and 4.74 Å, against 3.82 Å in the perfect sheet. Of the host's atoms, these have drawn apart: Se–Sn from 2.70 to 3.37 Å and Se–Sn from 2.70 to 3.74 Å. The sheet bends by 0.5 Å across the cell."}]}, {"charge": 0, "method": "HSE06", "net_spin_μB": 0, "structure": "One Ge lies 1.32 Å from the sheet's middle plane, in a hollow, with 2 Se at 2.51 and 2.59 Å and 1 Sn at 2.66 Å. A site of Se is empty, and around it Sn–Sn is 3.57, 4.00 and 4.81 Å, against 3.82 Å in the perfect sheet. Of the host's atoms, these have drawn apart: Se–Sn from 2.70 to 3.21 Å, Se–Sn from 2.70 to 3.51 Å and Se–Sn from 2.70 to 3.77 Å. The sheet bends by 0.4 Å across the cell.", "Bader_charges_e": ["Ge +0.56"], "one_electron_levels_in_the_gap_eV": {"HSE06": ["0.21: filled, 67% on Se, 25% on Sn, 9% on Ge", "0.61: filled, 73% on Se, 24% on Sn"], "r²SCAN+rVV10 with spin–orbit coupling": ["0.18 (×2): filled", "0.58 (×2): filled"]}, "nearest_atoms": ["Ge 0.57 -0.48 1.25", "Se 1.55 -2.72 1.82", "Se 1.37 -0.46 -1.22", "Sn -1.20 -1.86 -0.18", "Sn -2.42 1.49 -0.08", "Se 3.47 0.55 1.62", "Sn 3.55 -1.69 0.30", "Se 1.31 3.46 1.04", "Sn 1.40 2.07 -1.13", "Se -4.49 0.37 1.50", "Se -2.42 3.96 1.40", "Se -2.80 -2.95 1.59"], "next_states_found": [{"higher_by_eV": {"HSE06": 0.79}, "net_spin_μB": 2, "structure": "One Ge lies 0.07 Å inwards from a site of Se, with 3 Sn at 2.66, 2.79 and 2.81 Å. The sheet bends by 0.1 Å across the cell."}]}, {"charge": -1, "method": "HSE06", "net_spin_μB": 1, "structure": "One Ge lies 0.13 Å inwards from a site of Se, with 3 Sn at 2.67 Å.", "largest_moments_μB": ["Ge 0.52", "Se 0.12", "Se 0.12", "Se 0.11"], "Bader_charges_e": ["Ge +0.03"], "one_electron_levels_in_the_gap_eV": {"HSE06": ["0.46 (×3): up, filled, 62% on Se, 24% on Ge, 14% on Sn", "0.60 (×2): down, filled, 68% on Se, 16% on Ge, 16% on Sn"], "r²SCAN+rVV10 with spin–orbit coupling": ["0.08: filled", "0.35: filled", "0.42 (×2): filled", "0.51 (×2): filled"]}, "charge_correction_eV": 0.54, "nearest_atoms": ["Ge 0.00 0.00 1.44", "Sn 0.01 -2.24 -0.01", "Sn 1.94 1.12 -0.01", "Sn -1.94 1.13 -0.01", "Se -2.00 -1.15 -1.61", "Se 0.00 2.31 -1.61", "Se 2.01 -1.16 -1.62", "Se -1.98 -3.37 1.61", "Se 1.99 -3.37 1.61", "Se 1.93 3.41 1.60", "Se -3.92 -0.03 1.60", "Se -1.93 3.41 1.60", "Se 3.92 -0.03 1.60"], "next_states_found": [{"higher_by_eV": {"HSE06": 0.16}, "net_spin_μB": 1, "structure": "One Ge lies 0.19 Å outwards and 0.05 Å sideways from a site of Se, with 3 Sn at 2.73 and 2.83 (×2) Å. The sheet bends by 0.1 Å across the cell."}]}, {"charge": -2, "method": "HSE06", "net_spin_μB": 0, "structure": "One Ge lies 0.13 Å outwards from a site of Se, with 3 Sn at 2.73 Å.", "Bader_charges_e": ["Ge +0.10"], "one_electron_levels_in_the_gap_eV": {"HSE06": ["0.05: filled, 91% on Se, 9% on Sn", "0.11: filled, 92% on Se, 8% on Sn", "0.52: filled, 49% on Se, 35% on Ge, 15% on Sn", "0.65 (×2): filled, 69% on Se, 18% on Sn, 13% on Ge"], "r²SCAN+rVV10 with spin–orbit coupling": ["0.02 (×2): filled", "0.08 (×2): filled", "0.14 (×2): filled", "0.48 (×2): filled", "0.60 (×4): filled"]}, "charge_correction_eV": 2.22, "nearest_atoms": ["Ge 0.00 0.00 1.64", "Sn 0.00 -2.10 -0.11", "Sn -1.81 1.05 -0.11", "Sn 1.81 1.05 -0.11", "Se -1.89 3.41 1.60", "Se 2.01 -3.34 1.60", "Se 1.89 3.41 1.59", "Se -2.02 -3.34 1.60", "Se 3.90 -0.07 1.59", "Se -3.90 -0.07 1.59", "Se 2.05 -1.19 -1.75", "Se -2.05 -1.18 -1.75", "Se 0.00 2.36 -1.75"]}], "lowest_neutral_shapes_of_the_search": [{"method": "r²SCAN+rVV10, roughly, in the small cell", "above_the_lowest_eV": 0.0, "net_spin_μB": 0, "structure": "One Ge lies 1.33 Å from the sheet's middle plane, in a hollow, with 2 Se at 2.55 and 2.61 Å and 1 Sn at 2.64 Å. A site of Se is empty, and around it Sn–Sn is 3.49, 3.85 and 4.72 Å, against 3.82 Å in the perfect sheet. Of the host's atoms, these have drawn apart: Se–Sn from 2.71 to 3.48 Å and Se–Sn from 2.71 to 3.81 Å. The sheet bends by 0.3 Å across the cell."}, {"method": "r²SCAN+rVV10, roughly, in the small cell", "above_the_lowest_eV": 0.01, "net_spin_μB": 0, "structure": "One Ge lies 2.00 Å inwards and 0.56 Å sideways from a site of Se, with 2 Se at 2.41 and 2.59 Å and 3 Sn at 2.55, 2.67 and 2.78 Å. Of the host's atoms, these have drawn apart: Se–Sn from 2.71 to 3.18 Å, Se–Sn from 2.71 to 3.62 Å and Se–Sn from 2.71 to 3.73 Å. The sheet bends by 0.2 Å across the cell."}, {"method": "r²SCAN+rVV10, roughly, in the small cell", "above_the_lowest_eV": 0.02, "net_spin_μB": 0, "structure": "One Ge lies 1.69 Å inwards and 0.30 Å sideways from a site of Se, with 1 Se at 2.41 Å and 3 Sn at 2.59 (×2) and 2.68 Å. Of the host's atoms, these have drawn apart: Se–Sn from 2.71 to 3.36 Å, Se–Sn from 2.71 to 3.37 Å, Se–Sn from 2.71 to 3.67 Å and Se–Sn from 2.71 to 3.68 Å. The sheet bends by 0.3 Å across the cell."}, {"method": "r²SCAN+rVV10, roughly, in the small cell", "above_the_lowest_eV": 0.04, "net_spin_μB": 0, "structure": "One Ge lies 0.51 Å inwards from a site of Se, with 3 Sn at 2.62 Å."}], "the_same_neutral_atoms_as_another_defect": {"lower_by_eV": {"HSE06": 0.58, "r²SCAN+rVV10": 0.77}, "method": "HSE06", "net_spin_μB": 0, "structure": "One Ge lies 0.40 Å beyond the sheet's outer plane of atoms, with 2 Se at 2.54 Å and 1 Sn at 2.66 Å. A site of Se is empty, and around it Sn–Sn is 3.72 and 4.06 (×2) Å, against 3.82 Å in the perfect sheet. Of the host's atoms, these have drawn apart: Se–Sn from 2.70 to 3.45 Å and Se–Sn from 2.70 to 3.50 Å. The sheet bends by 0.3 Å across the cell."}, "run_times": ["r²SCAN+rVV10 single point in our DFT code (36 atoms): 18 s on 4 vCPUs (AMD EPYC).", "r²SCAN+rVV10 rough relaxations of the search, up to eight in turn, in our DFT code, 17 runs (36 atoms): 41 to 1,077 s each on 4 vCPUs (AMD EPYC 9755).", "relaxations with a learned potential, and not DFT (36 atoms): 3 s on one shared H100.", "r²SCAN+rVV10 single point in our DFT code, 7 runs (108 atoms): 45 to 180 s each on 16 vCPUs (AMD EPYC, AMD EPYC 9755, Intel Xeon 6975P-C).", "r²SCAN+rVV10 relaxation in our DFT code, 18 runs (108 atoms): 182 to 768 s each on 16 vCPUs (AMD EPYC 9755, Intel Xeon 6975P-C, Intel Xeon Platinum 8488C).", "HSE06 single point in our DFT code (108 atoms): 14 s on one H200.", "HSE06 relaxation in our DFT code, 20 runs (108 atoms): 15 to 49 s each on one H100.", "r²SCAN+rVV10 search for a lower electronic state in our DFT code, 8 runs (108 atoms): 271 to 477 s each on 16 vCPUs (AMD EPYC 9755, Intel Xeon 6975P-C).", "HSE06 search for a lower electronic state in our DFT code, 7 runs (108 atoms): 36 to 49 s each on one H100.", "screened hybrid single point in our DFT code (108 atoms): 36 s on one H200.", "screened hybrid single point with a search for a lower electronic state in our DFT code, 5 runs (108 atoms): 54 to 125 s each on one H100.", "rev-vdW-DF2 single point in our DFT code (108 atoms): 47 s on 16 vCPUs (AMD EPYC).", "rev-vdW-DF2 relaxation with a search for a lower electronic state in our DFT code, 5 runs (108 atoms): 186 to 507 s each on 16 vCPUs (AMD EPYC 9755).", "r²SCAN+rVV10 spin–orbit single point in our DFT code (108 atoms): 14 s on one H200.", "r²SCAN+rVV10 spin–orbit single point with a search for a lower electronic state in our DFT code, 5 runs (108 atoms): 13 to 48 s each on one H100."]}